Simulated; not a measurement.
{"reaction": "SiCpH3 → SiH3 + Cp", "what": "Loss of Cp from (cyclopentadienyl)silane as a radical, in the gas", "ligands": {"Cp": "cyclopentadienyl"}, "about": "Each species is calculated as one uncharged molecule in vacuum, in its lowest form found, whatever its form in a real solid, liquid or vapour. Molecules are chosen to fill series, and some have never been made.", "series": ["Loss of X from SiH3X as a radical, in the gas", "Loss of Cp from SiCpZ3 as a radical, in the gas"], "method": {"program": "The DFT code, in Gaussian basis sets, with all electrons and scalar relativity (X2C).", "structures": "Shapes, conformers and spins were searched with the learned potential OrbMol-v2. The lowest few of each spin were then relaxed in PBE0-D3(BJ), which also gave the harmonic vibrations. That used x2c-TZVPPall on C and H, and the energies' basis on other atoms.", "energies": "Single points on those structures, each with a search for lower electronic states, in x2c-TZVPPall (quadruple zeta from K on) with added diffuse functions, and with no counterpoise correction. Open shells are unrestricted, and so is a singlet where that lowers it. Each species has the spin that is lowest in ωB97M-V, which is the main method. ωB97M(2) is a double hybrid.", "CCSD(T)": "On restricted Hartree–Fock orbitals, in x2c-TZVPPall, plus MP2's change on going to x2c-QZVPPall with added diffuse functions. Hf to Hg instead have cc-pwCVTZ-PP and cc-pwCVQZ-PP, with core potentials. The valence is correlated, with any shells just under it, and the rest is frozen. It isn't extrapolated to a complete basis.", "thermal_terms": "An ideal gas at 1 bar, of rigid rotors with PBE0-D3(BJ)'s unscaled harmonic vibrations. The entropy of modes under about 100 cm⁻¹ is damped by Grimme's formula. Only one conformer counts, so entropies and free energies of floppy molecules are rough. All the methods share these terms, and the spin–orbit shift.", "charges_and_bond_orders": "Intrinsic charges and spin populations come from the DFT code's own form of intrinsic atomic orbitals, and bond orders are Wiberg–Mayer indices in similar orbitals.", "spin_orbit_coupling": "Only degenerate radicals' first-order lowering is counted, from their PBE0 orbitals, or for a free atom from the DFT code's built-in PBE atom."}, "check_against_measurements": "This reaction counts as unchecked, as the check had too few cases like it. On 36 measured main-group bond enthalpies (nearly all to H, halogens or alkyls, and none of them to Ga or In), ωB97M-V is off by a mean of 10 kJ/mol (3.1%), and passes the marks that were set beforehand.", "check_of_the_search": "Of 139 random reactions that were searched again, with 2.5 times the effort and other random starts, 0 of 263 species and 2 of 32 saddles came out over 4 kJ/mol lower. The largest fall in a barrier was 41 kJ/mol (13%). The reaction enthalpies moved by a mean of 0.1 kJ/mol (0.04%). That leaves out 1 whose repeat hadn't ended.", "products_less_reactants": {"enthalpy_at_298_K_kJ_per_mol": {"ωB97M-V": 300.6, "PBE0-D3(BJ)": 286.5, "r²SCAN-D4": 271.5, "ωB97M(2)": 304.5, "CCSD(T)": 297.5}, "agreement": "The 5 values agree on its sign. They span 33 kJ/mol, or 11% of ωB97M-V's.", "its_parts_kJ_per_mol": {"ωB97M-V electronic energy": 317.6, "spin–orbit shift": 0.0, "PBE0-D3(BJ) zero-point energy": -23.6, "heating to 298 K": 6.6}, "PBE0-D3(BJ)_entropy_at_298_K_J_per_mol_K": 175, "ωB97M-V_Gibbs_energy_at_1_bar_kJ_per_mol": {"298 K": 248, "500 K": 213, "700 K": 179}, "D3(BJ)_dispersion's_part_of_PBE0's_value_kJ_per_mol": 11.0}, "the_broken_bond_in_PBE0-D3(BJ)": {"ligand": "Cp", "binds": "by 1 of its 5 possible donor atoms", "distances_Å": {"Si–C": [1.904, 2.702, 2.702, 3.49, 3.49]}, "sum_of_those_bonds'_orders": 0.94, "relaxed_force_constant_N_per_m": 240, "ligand's_intrinsic_charge_e": -0.29, "ligand's_Bader_charge_e": -0.68, "electronic_energy_to_part_the_unrelaxed_fragments_kJ_per_mol": 357, "their_relaxation_afterwards_kJ_per_mol": {"the rest": -1, "the ligand": -53}}, "ceilings_on_the_rate": {"method": "A rough ceiling, as no path was searched: the equilibrium constant, times the rate at which the two products would rejoin if every collision of hard spheres 5 Å across did so, and at most kT/h. A barrier to rejoining, a change of spin or the need to line up makes the real rate lower, perhaps by powers of ten. It's the forward rate alone, in the high-pressure limit, so a small molecule at a reactor's pressure can be far slower, and a surface far faster. The rates aren't checked against measurements, and an error of 10 kJ/mol changes one 8-fold at 300 °C. The methods share their entropies, whose error can be tenfold too, and isn't in the spread.", "200 °C": {"log10_of_the_rate_per_s": {"PBE0-D3(BJ)": -12.6, "r²SCAN-D4": -10.9, "ωB97M(2)": -14.6, "CCSD(T)": -13.8}, "spread_across_methods_in_powers_of_ten": 3.6, "in_ωB97M-V": {"set_by": "the products' parting", "ΔH_kJ_per_mol": 301, "log10_of_the_prefactor_of_exp(−ΔH/RT)_per_s": 19.1}}, "300 °C": {"log10_of_the_rate_per_s": {"PBE0-D3(BJ)": -7.1, "r²SCAN-D4": -5.8, "ωB97M(2)": -8.8, "CCSD(T)": -8.1}, "spread_across_methods_in_powers_of_ten": 3.0, "in_ωB97M-V": {"set_by": "the products' parting", "ΔH_kJ_per_mol": 301, "log10_of_the_prefactor_of_exp(−ΔH/RT)_per_s": 19.0}}, "400 °C": {"log10_of_the_rate_per_s": {"PBE0-D3(BJ)": -3.3, "r²SCAN-D4": -2.1, "ωB97M(2)": -4.7, "CCSD(T)": -4.1}, "spread_across_methods_in_powers_of_ten": 2.6, "in_ωB97M-V": {"set_by": "the products' parting", "ΔH_kJ_per_mol": 300, "log10_of_the_prefactor_of_exp(−ΔH/RT)_per_s": 18.9}}}, "species": [{"species": "SiCpH3", "name": "(cyclopentadienyl)silane", "formula": "C5H8Si", "spin": "singlet", "starts_relaxed": {"by the learned potential": 24, "by DFT, until clearly higher": 1}, "in_PBE0-D3(BJ)": {"bonds_to_the_centre": [{"ligand": "Cp", "count": 1, "binds": "by 1 of its 5 possible donor atoms", "distances_Å": {"Si–C": [1.904, 2.702, 2.702, 3.49, 3.49]}, "sum_of_those_bonds'_orders": 0.94, "relaxed_force_constant_N_per_m": 240, "ligand's_intrinsic_charge_e": -0.29}, {"ligand": "H", "count": 3, "distances_Å": {"Si–H": 1.487}, "bond_order": 0.95, "relaxed_force_constant_N_per_m": 279, "ligand's_intrinsic_charge_e": -0.13}], "angles_degrees": {"Cp–Si–H": [109, 110], "H–Si–H": [108, 110]}, "centre's_charge_e": {"intrinsic": 0.66, "Bader": 2.7}, "dipole_moment_D": 0.35, "highest_filled_level_eV": -6.5, "orbital_gap_eV": 5.83, "zero_point_energy_kJ_per_mol": 284.3, "entropy_at_298_K_J_per_mol_K": 328, "strongest_harmonic_infrared_bands_[cm⁻¹,km/mol]": [[727, 108], [909, 240], [995, 92], [2208, 242], [2250, 64]], "atoms_Å": "Si 0.000 0.000 0.000; C -2.146 1.542 0.563; C -1.833 0.098 0.506; C -2.589 -0.389 -0.668; C -3.181 0.668 -1.271; C -2.907 1.863 -0.509; H -1.776 2.216 1.322; H -1.939 -0.469 1.434; H -2.610 -1.419 -0.994; H -3.758 0.635 -2.185; H -3.249 2.855 -0.770; H 0.397 -1.421 -0.192; H 0.187 0.758 -1.258; H 0.854 0.570 1.076"}}, {"species": "SiH3", "name": "silyl radical", "formula": "H3Si", "spin": "doublet", "⟨S²⟩_in_ωB97M-V": 0.751, "starts_relaxed": {"by the learned potential": 16, "by DFT, until clearly higher": 3}, "in_PBE0-D3(BJ)": {"bonds_to_the_centre": [{"ligand": "H", "count": 3, "distances_Å": {"Si–H": 1.485}, "bond_order": 0.98, "relaxed_force_constant_N_per_m": 282, "ligand's_intrinsic_charge_e": -0.1}], "angles_degrees": {"H–Si–H": [111]}, "centre's_charge_e": {"intrinsic": 0.3, "Bader": 2.0}, "centre's_intrinsic_spin_population": 1.01, "dipole_moment_D": 0.01, "highest_filled_level_eV": -6.4, "orbital_gap_eV": 3.84, "zero_point_energy_kJ_per_mol": 55.4, "entropy_at_298_K_J_per_mol_K": 217, "strongest_harmonic_infrared_bands_[cm⁻¹,km/mol]": [[746, 54], [925, 114], [2195, 7], [2235, 209]], "atoms_Å": "Si 0.000 0.000 0.000; H 1.078 -0.775 -0.666; H 0.330 1.447 0.047; H -0.283 -0.531 1.358"}}, {"species": "Cp", "name": "cyclopentadienyl radical", "formula": "C5H5", "smiles": "[CH]1C=CC=C1", "spin": "doublet", "⟨S²⟩_in_ωB97M-V": 0.767}], "run_times": ["search over shapes, conformers and spins, with the learned potential OrbMol-v2, 3 runs (4 to 14 atoms): 11 to 47 s each on 4 vCPUs (AMD EPYC).", "PBE0-D3(BJ) relaxations and vibrations, in the DFT code, 3 runs (4 to 14 atoms): 10 to 114 s each on 4 vCPUs (AMD EPYC).", "single points in four functionals, with PBE0's charges and bond orders, in the DFT code, 3 runs (4 to 14 atoms): 11 to 115 s each on 4 vCPUs (AMD EPYC).", "CCSD(T) in a triple-zeta basis, and MP2 in a quadruple-zeta one, in the DFT code (14 atoms): 55 s on 16 vCPUs (AMD EPYC).", "CCSD(T) in a triple-zeta basis, and MP2 in a quadruple-zeta one, in the DFT code (4 atoms): 4 s on 4 vCPUs (AMD EPYC).", "CCSD(T) in a triple-zeta basis, and MP2 in a quadruple-zeta one, in the DFT code (10 atoms): 66 s on 8 vCPUs (AMD EPYC).", "PBE0-D3(BJ) single points of the two unrelaxed fragments, in the DFT code (10 atoms): 9 s on 4 vCPUs (AMD EPYC)."]}